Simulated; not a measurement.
{"formula": "Ba3V4O13", "space_group": "C2/c", "property": "band gap under pressure", "method": {"name": "r²SCAN, from cells of slightly less and more volume with the shape and atoms relaxed, at 0 K", "program": "dft", "known_error": "In our tests of r²SCAN on nine mostly stiff crystals without moments, the gap's dE/d ln V was on average 1.0 eV from the measured one and its dE/dP 7 meV per GPa, though a soft crystal's error per GPa can be many times that."}, "notes": ["The remaining notes are on the crystal's structure and ground state.", "In our tests on thirteen oxides of pentavalent V, the gap in r²SCAN was from 13% narrower than the measured one to 30% wider, and more often wider."], "caution": "Some of these results are doubtful; see the notes after them.", "values": {"gap_slope_with_pressure_meV_per_GPa": 22.3, "gap_slope_with_log_volume_eV": -0.93, "least_direct_gap_slope_with_log_volume_eV": -0.72, "hydrostatic_bulk_modulus_GPa": 41.5}, "structure": {"cell": {"a": 15.964, "b": 8.874, "c": 10.247, "beta": 111.58}, "sites": [["Ba", "4e", 0, 0.0998, 0.25], ["Ba", "8f", 0.2029, 0.1713, 0.6899], ["V", "8f", 0.0904, 0.1931, -0.0018], ["V", "8f", 0.1108, 0.4767, 0.3647], ["O", "4e", 0, 0.4227, 0.25], ["O", "8f", 0.0198, 0.1584, 0.5459], ["O", "8f", 0.1105, 0.3937, -0.0062], ["O", "8f", 0.1298, 0.0963, 0.8914], ["O", "8f", 0.1438, 0.138, 0.1659], ["O", "8f", 0.1619, 0.3184, 0.4356], ["O", "8f", 0.1669, 0.4516, 0.7729]], "relaxed_in": "r²SCAN", "starting_structure": "a measured one from the Crystallography Open Database"}, "ground_state": {"method": "r²SCAN", "program": "dft", "energy_above_hull_meV_per_atom": 2, "band_gap_eV": 3.38, "magnetic_order": "none"}, "notes_on_the_results": {"notes": ["With 2% less and more volume (steps of 0.02 in ln V), and the shape and atoms relaxed, the pressure changes by +0.86 and −0.80 GPa, which is a bulk modulus of 41.5 GPa. Each 1% of volume changes a by 0.03%, b by 0.27% and c by 0.39%, and the angles too.", "The r²SCAN gap changes by +17 meV when squeezed and by −20 meV when stretched, so dE/d ln V is −0.93 eV and dE/dP is 22.3 meV per GPa.", "The least direct gap changes by +13 meV when squeezed and by −16 meV when stretched, so its dE/d ln V is −0.72 eV and its dE/dP is 17.4 meV per GPa.", "A slope of under 1 eV in the volume is within the method's error, so even its sign is unsure."]}, "run_times": {"this_property": ["r²SCAN relaxation in a fixed cell, 9 runs (40 atoms, 60 k-points): from 75 s (5 steps) to 4.5 min (8 steps) on 16 vCPUs, summing to 23 min.", "r²SCAN single point with band energies, 3 runs (40 atoms, 18 k-points, bands at 31 k-points): 16 to 25 s each on 16 vCPUs (AMD EPYC), summing to 57 s.", "Together these used 6.5 vCPU-hours."]}}